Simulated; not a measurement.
{"formula": "CaRhZnGe2", "space_group": "I-4m2", "property": "electric field gradients and quadrupole couplings", "method": {"name": "r²SCAN", "program": "dft", "known_error": "In our tests on 74 crystals, 83 quadrupole couplings of various elements lay typically 10% from the measured ones, and within 25% four times in five, though small ones can be far off."}, "notes": ["The gradients are for atoms at rest. Vzz is the tensor's principal value of largest size. A coupling is the size of eQVzz/h, for the isotope's tabulated quadrupole moment Q (Stone, IAEA, INDC(NDS)-0833, 2021)."], "caution": "Some of these results are doubtful; see the notes after them.", "values": {"sites": {"Ca": {"Vzz_1e21_V_per_m2": -0.2, "asymmetry": 0.0, "isotope": "43Ca", "quadrupole_coupling_size_MHz": 0.198, "highest_NQR_line_MHz": 0.042}, "Rh": {"Vzz_1e21_V_per_m2": -0.78, "asymmetry": 0.0}, "Zn": {"Vzz_1e21_V_per_m2": 0.87, "asymmetry": 0.0, "Vzz_axis": "along c", "isotope": "67Zn", "quadrupole_coupling_size_MHz": 2.55, "highest_NQR_line_MHz": 0.766}, "Ge": {"Vzz_1e21_V_per_m2": 5.14, "asymmetry": 0.92, "isotope": "73Ge", "quadrupole_coupling_size_MHz": 24.4, "highest_NQR_line_MHz": 3.77}}}, "structure": {"cell": {"a": 4.123, "c": 10.678}, "sites": [["Ca", "2a", 0, 0, 0], ["Rh", "2c", 0, 0.5, 0.25], ["Zn", "2d", 0, 0.5, 0.75], ["Ge", "4e", 0, 0, 0.3812]], "relaxed_in": "r²SCAN", "starting_structure": "a calculated one from the Alexandria database"}, "ground_state": {"method": "r²SCAN", "program": "dft", "energy_above_hull_meV_per_atom": 71, "magnetic_order": "none"}, "notes_on_the_results": {"notes": ["At Ca, Rh and Ge, a coarser mesh of k-points may change the gradient by up to a quarter, or by 0.04 × 10²¹ V/m² where it is small.", "Where the asymmetry is near 1, Vzz's sign and axis say little."]}, "run_times": {"this_property": ["r²SCAN single point with electric field gradients, 2 runs (5 atoms): 23 s (2,048 k-points) and 46 s (4,608 k-points) on 4 vCPUs (AMD EPYC)."]}}